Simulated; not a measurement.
{"formula": "TiMnCo2Ir2In2", "space_group": "P-4m2", "property": "relaxed structure and formation energy", "method": {"name": "r²SCAN", "program": "dft", "known_error": "On magnetic metals in our tests, it missed measured formation enthalpies by 0.08 eV per atom and volumes by 2% on average. Its competing phases and elements may have used any of our builds. Put on one zero, their energies agreed within 0.13 meV per atom in nine of ten, but about one magnetic run in fifty ended in another state."}, "notes": ["A learned potential took the relaxation's first steps, and DFT finished it. No distortion of lower symmetry was looked for, except any that an order of spins or orbitals brings, so the crystal may be unstable against one.", "The values with spin–orbit coupling rest on a further run, with no atom moved and the spins started along c. All the others leave it out.", "The hull is built from a list of measured and predicted phases of these elements, in the same method. Most of those were relaxed by a learned potential and then loosely by DFT, which in a few left the potential's cell as it was.", "In our tests the cohesive energies of 22 transition metals missed by 0.4 eV per atom on average, and a compound carries its elements' errors in proportion.", "The states at the Fermi level are averaged over about 0.1 eV.", "A label such as In1 counts that element's sites, in the structure's order.", "Our list of phases has no other structure of this formula, so none was compared.", "r²SCAN puts the magnetic metals Cr, Fe and Co too low in energy beside many of their compounds, so one that has been made can seem unstable, most of all where that element is among its competing phases. In our tests, the formation energies of CoSb, Co₂P, Zr₂Co, HfCo₂, FeGe, FeSi and Cr₃Si lay about 0.1 to 0.2 eV per atom above measured ones, but those of Pt's alloys with Cr or Fe (CrPt₃, FePt, FePt₃ and Fe₃Pt) lay about as far below.", "r²SCAN can give a metal moments that are too large, or that the real one lacks, and can choose the wrong order."], "structure": {"cell": {"a": 4.348, "c": 6.287}, "sites": [["Ti", "1a", 0, 0, 0], ["Mn", "1c", 0.5, 0.5, 0.5], ["Co", "2g", 0, 0.5, 0.2521], ["Ir", "2g", 0, 0.5, 0.7523], ["In", "1b", 0.5, 0.5, 0], ["In", "1d", 0, 0, 0.5]], "relaxed_in": "r²SCAN", "before_relaxation": {"source": "a calculated one from the Open Quantum Materials Database", "space_group": "P-4m2", "cell": {"a": 4.343, "c": 6.321}, "sites": [["Ti", "1a", 0, 0, 0], ["Mn", "1c", 0.5, 0.5, 0.5], ["Co", "2g", 0, 0.5, 0.2517], ["Ir", "2g", 0, 0.5, 0.7513], ["In", "1b", 0.5, 0.5, 0], ["In", "1d", 0, 0, 0.5]]}}, "values": {"formation_energy_eV_per_atom": -0.351, "energy_above_hull_meV_per_atom": 76, "cohesive_energy_eV_per_atom": 4.9, "band_gap_eV": 0.0, "states_at_fermi_level_per_eV_per_atom": 0.33, "unenhanced_sommerfeld_coefficient_mJ_per_K2_per_mol_of_atoms": 0.77, "density_g_per_cm3": 11.66, "volume_Å3_per_atom": 14.86, "magnetic_order": "ferromagnetic", "kind_of_order_is_decided_in_this_method": true, "net_moment_μB_per_formula_unit": 5.54, "formation_energy_with_spin_orbit_eV_per_atom": -0.343, "band_gap_with_spin_orbit_eV": 0.0, "states_at_fermi_level_with_spin_orbit_per_eV_per_atom": 0.33, "dimensions_of_bonding": 3, "is_polar": false, "nearest_neighbours_Å": {"Ir–In": 2.67, "Ti–Ir": 2.67, "Co–In": 2.68, "Mn–Co": 2.68}, "neighbours": {"Ti": "4 Ir at 2.67 Å, 4 Co at 2.69 Å and 6 In (4 at 3.07 and 2 at 3.14 Å)", "Mn": "4 Co at 2.68 Å, 4 Ir at 2.69 Å and 6 In (4 at 3.07 and 2 at 3.14 Å)", "Co": "2 Mn at 2.68 Å, 4 In (2 at 2.68 and 2 at 2.69 Å), 2 Ti at 2.69 Å and 6 Ir (4 at 3.07, 1 at 3.14 and 1 at 3.15 Å)", "Ir": "2 Ti at 2.67 Å, 4 In (2 at 2.67 and 2 at 2.69 Å), 2 Mn at 2.69 Å and 6 Co (4 at 3.07, 1 at 3.14 and 1 at 3.15 Å)", "In1": "4 Ir at 2.67 Å, 4 Co at 2.69 Å, 4 Ti at 3.07 Å and 2 Mn at 3.14 Å", "In2": "4 Co at 2.68 Å, 4 Ir at 2.69 Å, 4 Mn at 3.07 Å and 2 Ti at 3.14 Å"}, "lowest_mixture_of_other_formulas": [{"formula": "Ti2Ir3In2", "space_group": "R-3m", "share_of_atoms": 0.35, "formation_energy_eV_per_atom": -0.716, "structure_is_by_analogy": true}, {"formula": "MnCo2", "space_group": "Cmmm", "share_of_atoms": 0.3, "formation_energy_eV_per_atom": -0.151, "structure_is_from": "our own calculations"}, {"formula": "IrIn3", "space_group": "Pnma", "share_of_atoms": 0.2, "formation_energy_eV_per_atom": -0.269, "structure_is_from": "the Materials Project"}, {"formula": "TiMnIr2", "space_group": "Fm-3m", "share_of_atoms": 0.1, "formation_energy_eV_per_atom": -0.777, "structure_is_from": "the Materials Project"}, {"formula": "Co", "share_of_atoms": 0.05}], "energy_above_that_mixture_meV_per_atom": 76}, "notes_on_the_results": {"notes": ["The formation energy is relative to ω-Ti (lower in r²SCAN than its usual form), antiferromagnetic δ-Mn (lower in r²SCAN than its usual form), ferromagnetic fcc Co (lower in r²SCAN than its usual form), fcc Ir and tetragonal In."]}, "run_times": {"relaxation_and_ground_state": ["The learned potential PET-OMat, first guess at the structure, which DFT may not use (8 atoms): 8 s on 4 vCPUs (Intel Xeon).", "r²SCAN single point, 2 runs (8 atoms, spin-polarised): 24 s (72 k-points) and 52 s (392 k-points, light settings) on 4 vCPUs (AMD EPYC).", "r²SCAN relaxation, 3 runs (spin-polarised): from 15 s (8 atoms, 288 k-points, 5 steps) to 1.7 min (16 atoms, 144 k-points, 7 steps) on 16 vCPUs (Intel Xeon), summing to 2.5 min.", "r²SCAN single point, 9 runs (spin-polarised): from 18 s (8 atoms, 400 k-points, light settings) to 44 s (16 atoms, 196 k-points, light settings) on 4 vCPUs (AMD EPYC), summing to 4.5 min.", "r²SCAN single point, 6 runs (16 atoms, spin-polarised): from 23 s (200 k-points, light settings) to 44 s (250 k-points, light settings) on 16 vCPUs, summing to 3.1 min.", "r²SCAN single point with band energies (8 atoms, 768 k-points, bands at 186 k-points, spin-polarised): 33 s on 16 vCPUs (Intel Xeon).", "r²SCAN single point with density of states (8 atoms, 245 k-points, 1,960-point k-mesh for the density of states, spin-polarised): 41 s on 16 vCPUs (Intel Xeon).", "r²SCAN+SOC single point with density of states (8 atoms, 245 k-points, 1,960-point k-mesh for the density of states): 38 s on 16 vCPUs (Intel Xeon).", "Together these used 2.4 vCPU-hours."]}}